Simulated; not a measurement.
{"formula": "SnS", "space_group": "Cmc2_1", "property": "electric field gradients and quadrupole couplings", "method": {"name": "r²SCAN+rVV10", "program": "dft", "known_error": "In our tests on 74 crystals, 83 quadrupole couplings of various elements lay typically 10% from the measured ones, and within 25% four times in five, though small ones can be far off."}, "notes": ["The gradients are for atoms at rest. Vzz is the tensor's principal value of largest size. A coupling is the size of eQVzz/h, for the isotope's tabulated quadrupole moment Q (Stone, IAEA, INDC(NDS)-0833, 2021).", "Spin–orbit coupling is left out, which can move the gradients at and beside Sn. In our tests it moved some heavy elements' by next to nothing, and Bi's in Bi₂Se₃ by over half.", "The remaining notes are on the crystal's structure and ground state.", "A real form can lie above another if it is made at high pressure or temperature. DFT can also misrank two forms, as r²SCAN puts rutile above anatase, and hcp Co above bcc."], "caution": "The crystal's structure or ground state is in some doubt; see the notes after the results.", "values": {"sites": {"Sn": {"Vzz_1e21_V_per_m2": -14.9, "asymmetry": 0.06}, "S": {"Vzz_1e21_V_per_m2": -4.2, "asymmetry": 0.14, "Vzz_axis": "at 54° to its shortest bond (to Sn)", "isotope": "33S", "quadrupole_coupling_size_MHz": 7.05, "highest_NQR_line_MHz": 3.54}}}, "structure": {"cell": {"a": 3.977, "b": 11.472, "c": 4.328}, "sites": [["Sn", "4a", 0, 0.1212, 0], ["S", "4a", 0, 0.3451, 0.103]], "relaxed_in": "r²SCAN+rVV10", "starting_structure": "a calculated one from the Alexandria database"}, "ground_state": {"method": "r²SCAN+rVV10", "program": "dft", "energy_above_hull_meV_per_atom": 7, "magnetic_order": "none"}, "notes_on_the_results": {"notes": ["Among the atoms of S, Vzz lies along 2 different directions.", "By Löwdin's projections, S's p orbital along the axis of Vzz holds 1.63 electrons, and the two across it 1.49 each on average. These counts move charge from anions to cations, so they compare only between sites with like neighbours, and to about 0.03 electron. In our tests an imbalance of under 0.2 electron followed the gradient poorly.", "The remaining notes are on the crystal's structure and ground state.", "The crystal lies 7 meV per atom above another structure of this formula, a measured one (COD 8104281) in space group Pnma.", "At its size, the gap in r²SCAN+rVV10 is typically 20 to 40% too narrow, by our tests, and can be under half the real one."]}, "run_times": {"this_property": ["r²SCAN+rVV10 single point with electric field gradients (4 atoms, 420 k-points): 11 s on 4 vCPUs (AMD EPYC).", "r²SCAN+rVV10 single point (4 atoms, 420 k-points): 13 s on 4 vCPUs (AMD EPYC).", "Together these used 96 vCPU-seconds."]}}